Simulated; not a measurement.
{"formula": "Au7Zn2Al2", "space_group": "Imm2", "property": "relaxed structure and formation energy", "method": {"name": "r²SCAN", "program": "dft", "known_error": "On alloys and other crystals with few anions or none in our tests, it missed measured formation enthalpies by 0.05 eV per atom and volumes by 1.5% on average. Its competing phases and elements may have used any of our builds. Put on one zero, their energies agreed within 0.13 meV per atom in nine of ten, but about one magnetic run in fifty ended in another state."}, "notes": ["A learned potential took the relaxation's first steps, and DFT finished it. No distortion of lower symmetry was looked for, except any that an order of spins or orbitals brings, so the crystal may be unstable against one.", "The values with spin–orbit coupling rest on a further run, with no atom moved. All the others leave it out.", "The hull is built from a list of measured and predicted phases of these elements, in the same method. Most of those were relaxed by a learned potential and then loosely by DFT, which in a few left the potential's cell as it was.", "In our tests the cohesive energies of 22 transition metals missed by 0.4 eV per atom on average, and a compound carries its elements' errors in proportion.", "The states at the Fermi level are averaged over about 0.1 eV.", "A label such as Au1 counts that element's sites, in the structure's order.", "The formation energy is relative to fcc Au, hcp Zn and fcc Al.", "Our list of phases has no other structure of this formula, so none was compared."], "values": {"formation_energy_eV_per_atom": -0.232, "energy_above_hull_meV_per_atom": 37, "cohesive_energy_eV_per_atom": 3.33, "band_gap_eV": 0.0, "states_at_fermi_level_per_eV_per_atom": 0.23, "unenhanced_sommerfeld_coefficient_mJ_per_K2_per_mol_of_atoms": 0.55, "density_g_per_cm3": 14.24, "volume_Å3_per_atom": 16.58, "magnetic_order": "none", "formation_energy_with_spin_orbit_eV_per_atom": -0.241, "band_gap_with_spin_orbit_eV": 0.0, "states_at_fermi_level_with_spin_orbit_per_eV_per_atom": 0.24, "dimensions_of_bonding": 3, "is_polar": true, "nearest_neighbours_Å": {"Au–Zn": 2.57, "Au–Al": 2.65}, "neighbours": {"Au1": "3 Zn (1 at 2.57 and 2 at 3.17 Å), 2 Al at 2.67 Å and 6 Au (4 at 2.89 and 2 at 2.91 Å)", "Au2": "3 Zn (1 at 2.65 and 2 at 2.69 Å), 2 Al at 2.90 Å and 7 Au at 2.91 to 3.01 Å", "Au3": "3 Al (1 at 2.65 and 2 at 2.66 Å), 1 Zn at 2.73 Å and 8 Au at 2.89 to 3.22 Å", "Au4": "3 Al (2 at 2.70 and 1 at 2.72 Å), 3 Zn (1 at 2.77 and 2 at 2.78 Å) and 6 Au at 2.97 to 3.22 Å", "Zn1": "7 Au (1 at 2.57, 2 at 2.65 and 4 at 2.78 Å), 2 Al at 2.84 Å and 2 Zn at 3.04 Å", "Zn2": "10 Au (8 at 2.69 to 2.77 and 2 at 3.17 Å) and 2 Zn at 3.04 Å", "Al": "9 Au at 2.65 to 2.90 Å and 1 Zn at 2.84 Å"}, "lowest_mixture_of_other_formulas": [{"formula": "Au7Al4", "space_group": "P2_1/m", "share_of_atoms": 0.5, "formation_energy_eV_per_atom": -0.349, "structure_is_from": "our own calculations"}, {"formula": "Au5Zn3", "space_group": "Ibam", "share_of_atoms": 0.455, "formation_energy_eV_per_atom": -0.192, "structure_is_from": "the Materials Project"}, {"formula": "Au3Zn", "space_group": "Cmce", "share_of_atoms": 0.045, "formation_energy_eV_per_atom": -0.149, "structure_is_from": "the Materials Project"}], "energy_above_that_mixture_meV_per_atom": 37}, "structure": {"cell": {"a": 4.285, "b": 12.049, "c": 7.065}, "sites": [["Au", "2a", 0, 0, 0], ["Au", "4d", 0, 0.1354, 0.3407], ["Au", "4d", 0, 0.3417, 0.5535], ["Au", "4d", 0, 0.3527, 0.1313], ["Zn", "2a", 0, 0, 0.6365], ["Zn", "2b", 0, 0.5, 0.8306], ["Al", "4d", 0, 0.2021, 0.8438]], "relaxed_in": "r²SCAN", "before_relaxation": {"source": "a calculated one from the Alexandria database", "space_group": "Imm2", "cell": {"a": 4.328, "b": 12.295, "c": 7.071}, "sites": [["Au", "2a", 0, 0, 0], ["Au", "4d", 0, 0.1404, 0.3364], ["Au", "4d", 0, 0.3431, 0.5498], ["Au", "4d", 0, 0.3565, 0.1282], ["Zn", "2a", 0, 0, 0.6298], ["Zn", "2b", 0, 0.5, 0.825], ["Al", "4d", 0, 0.2017, 0.8409]]}}, "notes_on_the_results": {"notes": ["No lower state came from starting with parallel spins."]}, "run_times": {"relaxation_and_ground_state": ["The learned potential PET-MAD, first guess at the structure, which DFT may not use (11 atoms): 10 s on 4 vCPUs (Intel Xeon).", "r²SCAN single point, 5 runs (11 atoms): from 15 s (192 k-points, light settings) to 37 s (480 k-points) on 4 vCPUs (AMD EPYC), summing to 2.0 min.", "r²SCAN relaxation, 2 runs (11 atoms): 19 s (243 k-points, 7 steps) and 41 s (480 k-points, 9 steps) on 16 vCPUs (AMD EPYC).", "r²SCAN single point with band energies (11 atoms, 240 k-points, bands at 192 k-points): 19 s on 16 vCPUs (AMD EPYC).", "r²SCAN single point with density of states (11 atoms, 135 k-points, 1,080-point k-mesh for the density of states): 17 s on 16 vCPUs (AMD EPYC).", "r²SCAN+SOC single point with density of states (11 atoms, 135 k-points, 1,080-point k-mesh for the density of states): 53 s on 16 vCPUs (AMD EPYC).", "Together these used 49 vCPU-minutes."]}}